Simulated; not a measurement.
{"formula": "RbLi2InBr6", "space_group": "R-3", "property": "Bader charges", "method": {"name": "r²SCAN+rVV10, with Bader's analysis of the density", "program": "our DFT code", "known_error": "In our tests on over 100 crystals, our DFT code's and VASP's mean charges of an element differed by 0.01 e in the median, and by about 0.3 e at most, in perchlorates, where our DFT code's match a calculation with all the electrons."}, "notes": ["A Bader charge is not an oxidation state: in a salt it's usually smaller, and in an alloy it also counts how the atoms share the space.", "Our own script averages the atoms' charges, and gives any maximum of the density on a bond between two like atoms of a non-metal or metalloid to those atoms.", "The remaining notes are on the crystal's structure and ground state.", "The gap of a halide in r²SCAN+rVV10 is typically 25 to 35% too narrow, by our tests."], "structure": {"cell": {"a": 6.759, "c": 24.234}, "sites": [["Rb", "3a", 0, 0, 0], ["Li", "6c", 0, 0, 0.1688], ["In", "3b", 0, 0, 0.5], ["Br", "18f", 0.0043, 0.3297, 0.4373]], "relaxed_in": "r²SCAN+rVV10", "starting_structure": "a calculated one from the Alexandria database"}, "values": {"mean_charges_e": {"Rb": 0.87, "Li": 0.91, "In": 1.55, "Br": -0.71}, "mean_basin_volumes_Å3": {"Rb": 28.9, "Li": 3.9, "In": 15.0, "Br": 38.3}}, "ground_state": {"method": "r²SCAN+rVV10", "program": "our DFT code", "energy_above_hull_meV_per_atom": 18, "magnetic_order": "none"}, "notes_on_the_results": {"notes": ["The basins leave out 12% of the cell, where the density is under 0.001 electrons per bohr³."]}, "run_times": {"this_property": ["Our DFT code, r²SCAN+rVV10 single point with Bader charges (10 atoms, 196 k-points): 11 s on 16 vCPUs (Intel Xeon)."]}}